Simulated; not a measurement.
{"series": "Capture at the (0/-1) level of Sc on a group-IV site, in several hosts", "what_changes": "the host", "about": "These values are gathered from the members' own records, and the series may have further members that aren't given here. A pair of members is compared in the methods that have both. The methods disagree on it if two put it in opposite orders, each by more than any stated margin, and it's otherwise too close to tell if one is within that margin. Signs are counted likewise. A percentage is null where the mean size is within the margin. Agreement between methods doesn't show that they're right.", "quantities": [{"quantity": "the level above the valence band, in eV", "methods_and_checks": ["DFT, in supercells of 120 to 224 sites, with the screened hybrid HSE06, r²SCAN with 1/ε∞ of exact exchange (DD-r²SCAN), the middle-range hybrid HISS and plain r²SCAN. Each has its own band edges and its own curves, along the line between the two charges' minima. A small v is a vacancy. HSE06's levels passed their lab check, missing 55 measured ones, mostly in Si, Ge and GaN, by 0.13 eV on average (10% of the gap), while HISS's and r²SCAN's failed it. HSE06's differences within a host missed by 0.14 eV, nearly their own mean size, its only three in oxides were about 0.4 eV too shallow, and no gate oxide or silicon nitride was checked."], "members": [{"member": "Sc_Si in silicon", "note": "Its own record has further notes.", "HSE06": 0.36, "DD-r²SCAN": 0.36, "HISS": 0.48, "r²SCAN": 0.19}, {"member": "Sc_Si in 3C-SiC", "HSE06": 0.55, "DD-r²SCAN": 0.73, "HISS": 0.81, "r²SCAN": 0.29}, {"member": "Sc_Si in 4H-SiC", "note": "It lies on the quasi-cubic site of Si.", "HSE06": 0.47, "DD-r²SCAN": 0.64, "HISS": 0.7, "r²SCAN": 0.23}, {"member": "Sc_C in diamond", "note": "Its own record has further notes.", "HSE06": 2.02, "DD-r²SCAN": 2.16, "HISS": 2.31}], "agreement": {"margin": 0.03, "all methods": {"on_each_member's_sign": {"agree": 4, "disagree": 0}, "on_each_pair's_order": {"agree": 6, "disagree": 0}}, "DD-r²SCAN against HSE06": {"on_each_member's_sign": {"agree": 4, "disagree": 0}, "on_each_pair's_order": {"agree": 6, "disagree": 0}, "mean_difference": 0.123, "mean_absolute_difference_as_percent_of_the_mean_size": 14.4, "mean_absolute_difference_in_changes_between_members_as_percent_of_their_mean_size": 11.3}, "HISS against HSE06": {"on_each_member's_sign": {"agree": 4, "disagree": 0}, "on_each_pair's_order": {"agree": 6, "disagree": 0}, "mean_difference": 0.225, "mean_absolute_difference_as_percent_of_the_mean_size": 26.5, "mean_absolute_difference_in_changes_between_members_as_percent_of_their_mean_size": 10.7}, "r²SCAN against HSE06": {"on_each_member's_sign": {"agree": 3, "disagree": 0}, "on_each_pair's_order": {"agree": 3, "disagree": 0}, "mean_difference": -0.223, "mean_absolute_difference_as_percent_of_the_mean_size": 48.6, "mean_absolute_difference_in_changes_between_members_as_percent_of_their_mean_size": 47.4}}}, {"quantity": "the mean of the two charges' relaxation energies, in eV", "methods_and_checks": ["DFT, in supercells of 120 to 224 sites, with the screened hybrid HSE06, r²SCAN with 1/ε∞ of exact exchange (DD-r²SCAN), the middle-range hybrid HISS and plain r²SCAN. Each has its own band edges and its own curves, along the line between the two charges' minima. A small v is a vacancy. These missed their lab check: 20 in HSE06, mostly in GaN, were too large by 0.17 eV on average (53% of their mean), as an offset and not a factor, though changes within a host were good to 28%."], "members": [{"member": "Sc_Si in silicon", "note": "Its own record has further notes. HSE06's, DD-r²SCAN's and r²SCAN's rest on an extended curve.", "HSE06": 0.23, "DD-r²SCAN": 0.22, "HISS": 0.25, "r²SCAN": 0.18}, {"member": "Sc_Si in 3C-SiC", "note": "r²SCAN's rests on an extended curve.", "HSE06": 0.45, "DD-r²SCAN": 0.48, "HISS": 0.55, "r²SCAN": 0.36}, {"member": "Sc_Si in 4H-SiC", "note": "It lies on the quasi-cubic site of Si.", "HSE06": 0.39, "DD-r²SCAN": 0.42, "HISS": 0.5, "r²SCAN": 0.23}, {"member": "Sc_C in diamond", "note": "Its own record has further notes.", "HSE06": 0.46, "DD-r²SCAN": 0.49, "HISS": 0.39}], "agreement": {"margin": 0.03, "all methods": {"on_each_member's_sign": {"agree": 4, "disagree": 0}, "on_each_pair's_order": {"agree": 4, "disagree": 1, "too_close_to_tell": 1}}, "DD-r²SCAN against HSE06": {"on_each_member's_sign": {"agree": 4, "disagree": 0}, "on_each_pair's_order": {"agree": 5, "disagree": 0, "too_close_to_tell": 1}, "mean_difference": 0.02, "mean_absolute_difference_as_percent_of_the_mean_size": 6.5, "mean_absolute_difference_in_changes_between_members_as_percent_of_their_mean_size": 16.0}, "HISS against HSE06": {"on_each_member's_sign": {"agree": 4, "disagree": 0}, "on_each_pair's_order": {"agree": 4, "disagree": 1, "too_close_to_tell": 1}, "mean_difference": 0.04, "mean_absolute_difference_as_percent_of_the_mean_size": 19.6, "mean_absolute_difference_in_changes_between_members_as_percent_of_their_mean_size": 82.7}, "r²SCAN against HSE06": {"on_each_member's_sign": {"agree": 3, "disagree": 0}, "on_each_pair's_order": {"agree": 3, "disagree": 0}, "mean_difference": -0.1, "mean_absolute_difference_as_percent_of_the_mean_size": 28.0, "mean_absolute_difference_in_changes_between_members_as_percent_of_their_mean_size": 50.0}}}, {"quantity": "the classical barrier to capturing a hole, in eV, where the level is in the gap and the curves give one under 2.5", "methods_and_checks": ["DFT, in supercells of 120 to 224 sites, with the screened hybrid HSE06, r²SCAN with 1/ε∞ of exact exchange (DD-r²SCAN), the middle-range hybrid HISS and plain r²SCAN. Each has its own band edges and its own curves, along the line between the two charges' minima. A small v is a vacancy. These missed their lab check: half of 16 in HSE06 were 0.12 to 2.3 eV where the measured activation energy is under 0.09, so a high one doesn't show that the real capture is slow."], "members": [{"member": "Sc_Si in silicon", "note": "Its own record has further notes. HSE06's, DD-r²SCAN's, HISS's and r²SCAN's rest on an extended curve.", "HSE06": 0.02, "DD-r²SCAN": 0.03, "HISS": 0.06, "r²SCAN": 0.0}, {"member": "Sc_Si in 3C-SiC", "note": "HSE06's, DD-r²SCAN's, HISS's and r²SCAN's rest on an extended curve.", "HSE06": 0.02, "DD-r²SCAN": 0.07, "HISS": 0.05, "r²SCAN": 0.0}, {"member": "Sc_Si in 4H-SiC", "note": "It lies on the quasi-cubic site of Si. HSE06's, DD-r²SCAN's, HISS's and r²SCAN's rest on an extended curve.", "HSE06": 0.02, "DD-r²SCAN": 0.07, "HISS": 0.03, "r²SCAN": 0.01}, {"member": "Sc_C in diamond", "note": "Its own record has further notes. HSE06's is not found, as too few points count."}], "agreement": {"margin": 0.03, "all methods": {"on_each_member's_sign": {"agree": 0, "disagree": 0, "too_close_to_tell": 3}, "on_each_pair's_order": {"agree": 0, "disagree": 0, "too_close_to_tell": 3}}, "DD-r²SCAN against HSE06": {"on_each_member's_sign": {"agree": 0, "disagree": 0, "too_close_to_tell": 3}, "on_each_pair's_order": {"agree": 0, "disagree": 0, "too_close_to_tell": 3}, "mean_difference": 0.0367, "mean_absolute_difference_as_percent_of_the_mean_size": null, "mean_absolute_difference_in_changes_between_members_as_percent_of_their_mean_size": null}, "HISS against HSE06": {"on_each_member's_sign": {"agree": 0, "disagree": 0, "too_close_to_tell": 3}, "on_each_pair's_order": {"agree": 0, "disagree": 0, "too_close_to_tell": 3}, "mean_difference": 0.0267, "mean_absolute_difference_as_percent_of_the_mean_size": null, "mean_absolute_difference_in_changes_between_members_as_percent_of_their_mean_size": null}, "r²SCAN against HSE06": {"on_each_member's_sign": {"agree": 0, "disagree": 0, "too_close_to_tell": 3}, "on_each_pair's_order": {"agree": 0, "disagree": 0, "too_close_to_tell": 3}, "mean_difference": -0.0167, "mean_absolute_difference_as_percent_of_the_mean_size": null, "mean_absolute_difference_in_changes_between_members_as_percent_of_their_mean_size": null}}}]}